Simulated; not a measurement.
{"formula": "Mo4SnGeC2", "space_group": "P-6m2", "property": "Mössbauer parameters", "of": {"nucleus": "119Sn"}, "method": {"name": "r²SCAN", "program": "dft", "known_error": "In our tests its isomer shifts missed 27 measured ones by 0.12 mm/s on average, and its splittings were typically a quarter off, and too large for tin(II)."}, "notes": ["The parameters are for atoms at rest. Velocities are for the γ ray of 23.87 keV. The splitting has the sign of eQVzz, for the excited level's tabulated quadrupole moment Q of −132 mb (Stone, IAEA, INDC(NDS)-0833, 2021).", "The isomer shift is against CaSnO₃ or SnO₂, from the density at the nucleus by a straight line that is fitted to the measured shifts of 27 sites. How well it ranks similar crystals hasn't been tested.", "Spin–orbit coupling is left out, which can move the gradients at and beside Sn. In our tests it moved some heavy elements' by next to nothing, and Bi's in Bi₂Se₃ by over half.", "The remaining notes are on the crystal's structure and ground state.", "r²SCAN puts grey tin, the reference for Sn, about 0.1 eV per atom too far below white tin, the metal (against the real difference in Mehl et al., arXiv:2010.07168). So a metal's formation energy can be about 0.1 eV too high for each Sn atom, as our fit to measured intermetallics also finds, with a wide scatter. That changes its energy above the hull only where elemental Sn is a competing phase."], "structure": {"cell": {"a": 3.18, "c": 12.808}, "sites": [["Mo", "2g", 0, 0, 0.3511], ["Mo", "2h", "1/3", "2/3", 0.1807], ["Sn", "1a", 0, 0, 0], ["Ge", "1d", "1/3", "2/3", 0.5], ["C", "2i", "2/3", "1/3", 0.2608]], "relaxed_in": "r²SCAN", "starting_structure": "a calculated one from the Open Quantum Materials Database"}, "values": {"sites": {"Sn": {"isomer_shift_mm_per_s": 1.94, "quadrupole_splitting_mm_per_s": 2.26, "Vzz_1e21_V_per_m2": -27.3, "asymmetry": 0, "Vzz_axis": "along c"}}}, "ground_state": {"method": "r²SCAN", "program": "dft", "energy_above_hull_meV_per_atom": 117, "magnetic_order": "none"}, "notes_on_the_results": {"notes": ["By Löwdin's projections, Sn's valence shell holds 1.38 s and 2.69 p electrons, of which the p orbital along the axis of Vzz holds 1.14 electrons, and the two across it 0.78 each on average. These counts move charge from anions to cations, so they compare only between sites with like neighbours, and to about 0.03 electron. In our tests such counts followed large changes of a gradient, but not always those of about 10%. In a few test crystals an s electron was worth about +3.6 mm/s of shift, and a p electron −0.4."]}, "run_times": {"this_property": ["r²SCAN single point with electric field gradients (8 atoms, 4,732 k-points): 18 s on 16 vCPUs (AMD EPYC).", "r²SCAN single point with electric field gradients (8 atoms, 2,000 k-points): 28 s on 4 vCPUs (Intel Xeon).", "r²SCAN single point (8 atoms, 1,024 k-points): 27 s on 4 vCPUs (Intel Xeon).", "Together these used 8.5 vCPU-minutes."]}}